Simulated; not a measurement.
{"formula": "MoRh4Pt7", "space_group": "P-1", "property": "plasma frequency and Fermi velocity", "method": {"name": "r²SCAN", "program": "The DFT code and BoltzTraP2 26.3.1", "known_error": "In our tests on 28 metals, its plasma frequencies missed the measured ones by 13% in the median and were mostly too high, most of all in the magnets Fe and FeSn, at 1.7 and 2.6 times the measured."}, "notes": ["BoltzTraP2 interpolated the bands from 14594 irreducible k-points. The sums over the Fermi surface are at 300 K, without spin–orbit coupling. The plasma frequency is Drude's, unscreened. All electrons are taken to have one mean free path λ, which isn't calculated. Correlations that make electrons heavier are left out."], "values": {"plasma_frequency_eV": 4.57, "rms_fermi_velocity_1e5_m_per_s": 3.05, "resistivity_times_mean_free_path_1e-16_ohm_m2": 7.94, "lowest_plasma_frequency_eV": 3.98, "highest_plasma_frequency_eV": 5.41, "resistivity_times_mean_free_path_along_best_axis_1e-16_ohm_m2": 6.03, "resistivity_times_mean_free_path_along_worst_axis_1e-16_ohm_m2": 9.68}, "structure": {"cell": {"a": 4.777, "b": 5.493, "c": 7.276, "alpha": 100.92, "beta": 108.99, "gamma": 90.03}, "sites": [["Mo", "1a", 0, 0, 0], ["Rh", "2i", 0.1685, 0.4137, 0.6626], ["Rh", "2i", 0.3333, 0.8341, 0.3288], ["Pt", "1c", 0, 0.5, 0], ["Pt", "2i", 0.1602, 0.9178, 0.6662], ["Pt", "2i", 0.3271, 0.3319, 0.3287], ["Pt", "2i", 0.4992, 0.7527, 1]], "relaxed_in": "r²SCAN", "starting_structure": "a calculated one from the Alexandria database"}, "ground_state": {"method": "r²SCAN", "program": "dft", "energy_above_hull_meV_per_atom": 43, "magnetic_order": "none"}, "notes_on_the_results": {"notes": ["The plasma frequency is 5.41 eV at 9° from b, 4.18 at 3° from the normal to the ab plane and 3.98 at 10° from a, with a root mean square of 4.57. On their own k-mesh, these sums have 1.26 states per eV and atom at the Fermi level.", "The resistivity times λ is 6.03 × 10⁻¹⁶ Ω m² at 10° from b, 9.19 at 11° from the normal to the ab plane and 9.68 at 15° from a, with a harmonic mean of 7.94."]}, "run_times": {"this_property": ["r²SCAN single point with band energies, 31 runs (12 atoms, 280 k-points): from 20 s (bands at 242 k-points) to 84 s (bands at 859 k-points) on 16 vCPUs, summing to 18 min.", "BoltzTraP2, band interpolation and Boltzmann transport, 3 runs (12 atoms, 12 bands): from 4 s (242 irreducible k-points) to 16 s (1,730 irreducible k-points) on 4 vCPUs (AMD EPYC), summing to 25 s.", "BoltzTraP2, band interpolation and Boltzmann transport, 2 runs (12 atoms, 12 bands): 81 s (4,786 irreducible k-points) and 11 min (14,594 irreducible k-points) on 32 vCPUs.", "Together these used 11 vCPU-hours."]}}